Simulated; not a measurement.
{"what": "the Ge 2p and O 1s XPS lines at a defect", "defect": "a dangling bond on Ge, backed by two Ge and one Si", "place": "0.5 Å into the Si₀.₂₅Ge₀.₇₅ from interface 2, relaxed Si₀.₂₅Ge₀.₇₅(001) under SiO₂", "stack": "SiO₂ on relaxed Si₀.₂₅Ge₀.₇₅(001)", "series": ["XPS lines: the dangling bonds of one stack, in a stack of SiO₂ on relaxed Si₀.₂₅Ge₀.₇₅(001)"], "model": "The clean cell has 212 atoms and is 11.2 × 11.2 Å in the plane. It repeats 18 Å of Si₀.₂₅Ge₀.₇₅ and 12 Å of amorphous SiO₂, with no vacuum. In the plane the Si₀.₂₅Ge₀.₇₅ has r²SCAN's lattice constant (a = 5.611 Å). The alloy is ordered, but its atoms that bond to the film's anions are all Si, and those that bear H are Ge. Its band edges are those of a 16-atom cell of another order, which in r²SCAN lay within 0.06 eV (about 10% of the gap) of the mean of six random 64-atom ones. The film is one small, fully bonded network of about 2.2 g/cm³, which stands in for the glass. The channel's atoms with one, two and three bonds to O number 5, 2 and 1 at interface 1, and 4, 3 and 2 at interface 2. The cell has the bonds of a model of SiO₂ on relaxed Si₀.₅Ge₀.₅(001). That is one of 48 networks that were annealed by switching bonds under a model of springs, with four H atoms on chosen sorts of site. The learned potential PET-MAD relaxed the lowest, and r²SCAN chose among eight for a low energy, a clean gap, a small field in the channel and a usual density. The cell was aged until 47 anneals and pushes with PET-MAD proposed nothing that r²SCAN put 0.01 eV lower. r²SCAN then relaxed its atoms and its period. A real interface has many local structures, and this is only one. The alloy's order has two planes of pure Ge and two of half Ge in turn, which a trend with depth will follow.", "method": "XPS binding energies by ΔSCF in VASP 6.6.1, with plane waves to 420 eV and PAW potentials, in the screened hybrid HSE06, the meta-GGA r²SCAN and the GGA PBEsol, each self-consistent. A binding energy is the total energy with one core electron taken from one atom, less the ground state's, with the atoms held. The valence electrons relax about the hole. The hole is spherical and has no spin, and the other core electrons are frozen, so there are no multiplets, spin–orbit splittings, satellites or widths. The structures were relaxed beforehand in our DFT code's HSE06. The runs have the one k-point (¼, ¼, ¼). The electron leaves the cell, and the hole's periodic images are removed by this study's own solution of Komsa and Pasquarello's model, with the layers' calculated optical permittivities. That leaves a lone hole at its nearest interface, with the thick layer on each side going on for ever, and with any layer of under 8.5 Å between them as it is. No layer has free carriers. The defect has the lowest form that a search found near its site, from starts that were built by rule or proposed by learned potentials. It's named as it was built, and its bonds show what it became. Only a few of the added and near atoms have a hole. Most near ones were picked for a bond to an added atom or for the largest change of their potential in our DFT code, so they aren't typical. Each charge has the spin that a search for lower electronic states found in our DFT code, and keeps it with the hole. Of the charges that stayed at the defect, those given are up to three that HSE06 has lowest as the Fermi level crosses the gap of Si₀.₂₅Ge₀.₇₅, with the one at its top, and the neutral one of a bare O vacancy. None under −4 was tried, and those over +4 only for some impurities and added protons. The defect's own images are removed by that model too, with static permittivities, and its cell is lined up with the clean stack at the far atoms. The PAW files are Ge_d_GW, H, O and Si_GW. VASP's warning from BRMIX comes once, as a charged cell's run starts from neutral atoms' densities, and is harmless there. Where mixing didn't settle, a run went on by direct minimisation, and any error from FEXCP is that first try's.", "known_errors": "Against measurements, this study's HSE06 values (r²SCAN's at metals) were off on average by 0.32 eV (28.4%) in 55 shifts of atoms at interfaces or defects (with the right sign in 50 of the 51 of 0.3 eV or more), 0.33 eV (12.1%) in 16 shifts between layers (with the right sign in 16 of the 16 of 0.3 eV or more) and 0.42 eV (42% of a typical shift of 1 eV) in 38 lines counted from another element's or from a metal's Fermi level. Our marks are 25% with nine right signs in ten for each of the first two groups, and 0.5 eV for the third. By those, the first misses. Without GeO₂'s values, whose miss led us to change Ge's PAW file, the first group was 0.29 eV (26.6%) off, and the first misses. 49 more measured values have no calculated one. A measured peak's assignment to a bonding is itself often inferred, and some were measured on another shell, as Ga's and Ge's 3d. Of the shifts in the first two groups, Ge's 5 were 0.70 eV (39%) off, too small; O's 12 were 0.50 eV (32.1%) off. As a test of the frozen core, HSE06's shifts between gas molecules were set against all-electron ΔSCF in PySCF: Ge 2p was, on average over 4 shifts, 0.04 eV (1%) too large; O 1s was, on average over 15 shifts, 0.02 eV (1%) off. In r²SCAN, a cell of twice the area moved six shifts in three clean stacks by up to 0.04 eV (4% of a shift of 1 eV), and a 4 × 4 mesh of k-points by up to 0.01. A shift between two layers includes this model's interface dipole. Its error can only be judged from the band offsets, which have the functional's own error too. In our DFT code's HSE06 its barrier for electrons from Si₀.₂₅Ge₀.₇₅ into amorphous SiO₂, as a mean over its interfaces, is 0.81 eV (26%) under one laboratory's measurement. Over this study's defects the size checks average 0.02, 0.03 and 0.07 eV at charges 0, ±1 and ±2 (about 9, 3 and 6% of the initial-state changes), though far-reaching forms have none. At ±3 and ±4, where few have one, the correction for the defect's images averages 0.4 eV (25%). No higher charge has one, so those are the least sure. ", "notes": ["An unpaired electron splits the lines of the atoms that it lies on, and the values are of the mean.", "No value is given where it wasn't run, as r²SCAN's hole had drawn electrons into an empty level. That is so in HSE06 for Ge5 in charge 0.", "No value is given where the hole pulls an empty level under the filled ones, and draws electrons into it, which sudden photoemission need not do. That is so in r²SCAN and PBEsol for Ge5 in charge 0."], "conventions": "A shift is positive where the binding energy is higher, and counts from a layer's mean line in the clean stack: Ge 2p from that of the Si₀.₂₅Ge₀.₇₅ and O 1s from that of the amorphous SiO₂. A mean line is that of the layer's regular inner atoms, with their mean initial state and the mean screening of up to three of them. A shift's initial-state part is that of the core's Kohn–Sham level in the ground state, and its final-state part is the rest, which comes from how the hole is screened. Each binding energy is calculated as a difference from the same line in a gas, and put on an absolute scale by the measured O 1s at 539.9 eV in H₂O (as given in Huang, J. Chem. Theory Comput., 20, 7990, 2024). A shift uses no measured value. The valence edge of Si₀.₂₅Ge₀.₇₅ is its bulk's, at the layer's middle in the clean stack, in each functional's own bands, and a crystal's includes spin–orbit coupling. Its distance from this cell's last filled level is our DFT code's, with r²SCAN's for PBEsol. A measurement from the Fermi level is higher by that level's height over the edge. An IAO charge is an atom's charge in our DFT code's intrinsic atomic orbitals, in HSE06, without the hole. Atoms keep their numbers in the clean stack. A depth counts from the plane that divides two layers, which an interface's own atoms can lie on either side of. Both interfaces are relaxed Si₀.₂₅Ge₀.₇₅(001) under SiO₂. Added atoms follow the last. A change is an atom's binding energy with the defect, less its own in the clean stack. Places in Å count from the defect's centre, with z across the layers. A size check is what a cell of twice the area, relaxed again, would add to a line's initial-state part, going by the potential at that atom in our DFT code's HSE06. The values don't include it.", "mean_lines_of_the_clean_stack": [{"line": "Ge 2p", "layer": "Si₀.₂₅Ge₀.₇₅", "inner_atoms": 56, "of_which_a_hole_counts_in_the_mean": 1, "shift_eV": "the zero", "Ge 2p binding energy from the valence edge of Si₀.₂₅Ge₀.₇₅, less that of gaseous GeH₄ from the vacuum, eV": {"HSE06": -7.66, "r²SCAN": -7.57, "PBEsol": -7.34}, "standard_deviation_of_their_initial_state_shifts_in_PBEsol_eV": 0.05, "slope_of_the_layer's_initial_state_shifts_along_z_in_PBEsol_eV_per_nm": 0.03, "part of the line that is screening by the other layers, in the continuum model, eV": 0.02}, {"line": "O 1s", "layer": "amorphous SiO₂", "inner_atoms": 32, "of_which_a_hole_counts_in_the_mean": 3, "shift_eV": "the zero", "O 1s binding energy from the valence edge of Si₀.₂₅Ge₀.₇₅, eV": {"HSE06": 532.89, "r²SCAN": 533.16, "PBEsol": 533.29}, "standard_deviation_of_their_initial_state_shifts_in_PBEsol_eV": 0.12, "slope_of_the_layer's_initial_state_shifts_along_z_in_PBEsol_eV_per_nm": 0.03, "part of the line that is screening by the other layers, in the continuum model, eV": -0.24}], "the_same_atoms_in_the_clean_stack": [{"atom": "Ge5", "place": "0.5 Å into the Si₀.₂₅Ge₀.₇₅ from interface 2", "bonds_angstrom": {"H112": 1.525, "Si4": 2.437, "Ge14": 2.468, "Ge13": 2.481}, "iao_charge": -0.03, "Ge 2p shift, eV": {"HSE06": 0.19, "r²SCAN": 0.19, "PBEsol": 0.15}, "parts_of_PBEsol's_shift_eV": {"initial_state": -0.09, "final_state": 0.24}}, {"atom": "O191", "place": "1.8 Å into the amorphous SiO₂ from interface 2", "bonds_angstrom": {"Si118": 1.638, "Si4": 1.647}, "bond_angles_degrees": [157], "iao_charge": -0.91, "O 1s shift, eV": {"HSE06": -0.46, "r²SCAN": -0.47, "PBEsol": -0.46}, "parts_of_PBEsol's_shift_eV": {"initial_state": 0.22, "final_state": -0.68}}], "with_the_defect": [{"charge": "0", "net_spin_moment_mu_B": 1, "hirshfeld_spins_in_dft's_HSE06": {"Ge5": 0.59}, "Fermi levels at which our DFT code's HSE06 has it lowest of the charges that stayed at the defect, in eV over the valence edge of Si₀.₂₅Ge₀.₇₅ where that layer comes nearest, in a gap of 0.83 eV": [0.0, 0.34], "place": "0.5 Å into the Si₀.₂₅Ge₀.₇₅ from interface 2", "atoms_with_a_hole": [{"atom": "Ge5", "which": "0.0 Å from the defect's centre", "place": "0.5 Å into the Si₀.₂₅Ge₀.₇₅ from interface 2", "bonds_angstrom": {"Si4": 2.466, "Ge14": 2.467, "Ge13": 2.476}, "bond_angles_degrees": [102, 110, 112], "iao_charge": -0.07, "size_check_eV": -0.01}, {"atom": "O191", "which": "3.5 Å from the defect's centre", "place": "1.8 Å into the amorphous SiO₂ from interface 2", "bonds_angstrom": {"Si118": 1.638, "Si4": 1.646}, "bond_angles_degrees": [157], "iao_charge": -0.91, "O 1s shift, eV": {"HSE06": -0.5, "r²SCAN": -0.52, "PBEsol": -0.52}, "parts_of_PBEsol's_shift_eV": {"initial_state": 0.2, "final_state": -0.72}, "change_eV": {"HSE06": -0.04, "r²SCAN": -0.05, "PBEsol": -0.06}, "parts_of_PBEsol's_change_eV": {"initial_state": -0.03, "final_state": -0.03}, "size_check_eV": 0.0}], "near_atoms_angstrom": {"Ge5": [0.0, 0.0, 0.0], "Si4": [-1.65, -1.69, -0.71], "Ge14": [1.66, -1.01, 1.52], "Ge13": [-1.02, 1.73, 1.44], "O157": [1.89, 2.63, -0.73], "O110": [-3.1, -1.32, -0.06], "O111": [-1.29, -3.14, -0.06], "O191": [-1.72, -1.87, -2.35], "Ge18": [-2.52, 0.38, 2.83], "Ge23": [0.36, -2.61, 2.81], "O161": [0.02, 2.92, -2.63], "O207": [2.74, -2.65, -1.05], "Si8": [3.4, -2.07, 0.33], "Si2": [-1.9, 3.61, 0.23], "O168": [-2.25, 3.17, -1.33], "Si10": [-3.92, -0.84, 1.31], "Si126": [1.3, 3.59, -1.91]}, "PBEsol's initial-state changes of the near atoms' lines, with no hole, eV": {"Ge5 2p": -0.03, "Si4 2p": 0.01, "Ge14 2p": -0.01, "Ge13 2p": -0.02, "O157 1s": 0.02, "O110 1s": 0.02, "O111 1s": 0.01, "O191 1s": -0.03, "Ge18 2p": 0.01, "Ge23 2p": 0.01, "O161 1s": -0.02, "O207 1s": -0.01, "Si8 2p": 0.0, "Si2 2p": -0.01, "O168 1s": -0.01, "Si10 2p": 0.0, "Si126 2p": -0.01}}, {"charge": "−1", "net_spin_moment_mu_B": 0, "Fermi levels at which our DFT code's HSE06 has it lowest of the charges that stayed at the defect, in eV over the valence edge of Si₀.₂₅Ge₀.₇₅ where that layer comes nearest, in a gap of 0.83 eV": [0.34, 0.83], "place": "0.1 Å into the Si₀.₂₅Ge₀.₇₅ from interface 2", "atoms_with_a_hole": [{"atom": "Ge5", "which": "0.0 Å from the defect's centre", "place": "0.1 Å into the Si₀.₂₅Ge₀.₇₅ from interface 2", "bonds_angstrom": {"Si4": 2.504, "Ge14": 2.541, "Ge13": 2.561}, "bond_angles_degrees": [90, 100, 100], "iao_charge": -0.24, "Ge 2p shift, eV": {"HSE06": -1.19, "r²SCAN": -1.18, "PBEsol": -1.04}, "parts_of_PBEsol's_shift_eV": {"initial_state": -1.24, "final_state": 0.2}, "change_eV": {"HSE06": -1.38, "r²SCAN": -1.37, "PBEsol": -1.18}, "parts_of_PBEsol's_change_eV": {"initial_state": -1.15, "final_state": -0.03}, "size_check_eV": 0.0}, {"atom": "O191", "which": "3.4 Å from the defect's centre", "place": "1.8 Å into the amorphous SiO₂ from interface 2", "bonds_angstrom": {"Si118": 1.617, "Si4": 1.68}, "bond_angles_degrees": [161], "iao_charge": -0.91, "O 1s shift, eV": {"HSE06": -1.22, "r²SCAN": -1.19, "PBEsol": -1.11}, "parts_of_PBEsol's_shift_eV": {"initial_state": -0.38, "final_state": -0.73}, "change_eV": {"HSE06": -0.76, "r²SCAN": -0.72, "PBEsol": -0.65}, "parts_of_PBEsol's_change_eV": {"initial_state": -0.6, "final_state": -0.05}, "size_check_eV": -0.02}], "near_atoms_angstrom": {"Ge5": [0.0, 0.0, 0.0], "Si4": [-1.77, -1.76, -0.27], "Ge14": [1.4, -1.07, 1.83], "Ge13": [-1.12, 1.52, 1.74], "O157": [1.76, 2.58, -0.34], "O191": [-1.91, -2.0, -1.93], "O110": [-3.27, -1.43, 0.35], "O111": [-1.49, -3.25, 0.36], "O161": [-0.12, 2.88, -2.27], "O207": [2.58, -2.77, -0.63], "Si8": [3.19, -2.16, 0.76], "Si126": [1.15, 3.53, -1.51], "O168": [-2.4, 3.08, -0.92], "Si2": [-2.04, 3.47, 0.65], "Ge18": [-2.66, 0.31, 3.2], "Ge23": [0.21, -2.7, 3.2], "Si6": [2.78, 3.18, 0.81]}, "PBEsol's initial-state changes of the near atoms' lines, with no hole, eV": {"Ge5 2p": -1.15, "Si4 2p": -0.72, "Ge14 2p": -0.52, "Ge13 2p": -0.53, "O157 1s": -0.28, "O191 1s": -0.6, "O110 1s": -0.48, "O111 1s": -0.48, "O161 1s": -0.29, "O207 1s": -0.29, "Si8 2p": -0.33, "Si126 2p": -0.25, "O168 1s": -0.28, "Si2 2p": -0.32, "Ge18 2p": -0.33, "Ge23 2p": -0.33, "Si6 2p": -0.22}}], "agreement_of_the_functionals_on_the_changes": {"margin": 0.1, "all methods": {"on_each_atom's_sign": {"agree": 2, "disagree": 0, "too_close_to_tell": 1}, "on_each_pair's_order": {"agree": 3, "disagree": 0}}, "r²SCAN against HSE06": {"on_each_atom's_sign": {"agree": 2, "disagree": 0, "too_close_to_tell": 1}, "on_each_pair's_order": {"agree": 3, "disagree": 0}, "mean_difference": 0.0133, "mean_absolute_difference_as_percent_of_the_mean_size": 2.8, "mean_absolute_difference_in_changes_between_atoms_as_percent_of_their_mean_size": 3.7}, "PBEsol against HSE06": {"on_each_atom's_sign": {"agree": 2, "disagree": 0, "too_close_to_tell": 1}, "on_each_pair's_order": {"agree": 3, "disagree": 0}, "mean_difference": 0.0967, "mean_absolute_difference_as_percent_of_the_mean_size": 15.1, "mean_absolute_difference_in_changes_between_atoms_as_percent_of_their_mean_size": 16.4}}, "median minutes for one hole on 32 CPUs, with each functional starting from the last one's orbitals": {"PBEsol": 6.3, "r²SCAN": 8.0, "HSE06": 44.9}, "run_times": ["single points of the ground state in VASP, in PBEsol, then r²SCAN, then HSE06, 3 runs (211 to 212 atoms): 3,404 to 6,270 s each on 32 vCPUs (AMD EPYC, Intel Xeon).", "single points with a core hole in VASP, in PBEsol, then r²SCAN, then HSE06, 9 runs (211 to 212 atoms): 2,926 to 7,078 s each on 32 vCPUs (AMD EPYC, Intel Xeon).", "single points with a core hole in VASP, in PBEsol, then r²SCAN (211 atoms): 1,858 s on 32 vCPUs (AMD EPYC)."]}